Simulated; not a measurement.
{"material": "amorphous Al₂Zn₂O₅ on 4H-SiC", "family": "amorphous insulators on GaN and silicon carbide", "design": {"channel": "4H-SiC", "host": "Al", "guest": "Zn", "share": 0.5, "nitrogen": 0}, "what": "one cell of amorphous Al₂Zn₂O₅", "formula": "Al30Zn30O75", "method": "Quenched from the melt with the learned potential PET-MAD, which also gave the vibrations, and relaxed with its cell in r²SCAN (our DFT code). The gap with vibrations is from one snapshot, so its difference from the gap at rest is noisy. A gap is at Γ. It passes over one filled level for every 20 anions, and up to as many empty ones that are spread over fewer than ten atoms. The optical permittivity is from r²SCAN in VASP.", "check_against_measurements": {"summary": "Barriers for holes were compared with 18 photoemission values from three groups, mostly of simple oxides on GaN. A change of insulator within one group's values was 0.63 eV off, against 1.03 eV for predicting no change, but among the metal oxides alone it was hardly better than predicting no change. Barriers for electrons failed the same check (1.6 eV off, no better than no change), and oxynitrides, the interface's own dipole and the other properties are unchecked.", "properties": {"barrier for holes": {"bar": "missed, with an error in a change of 0.63 eV, where 0.5 was allowed and predicting no change gives 1.03", "least_change_taken_as_resolved": "0.65 eV"}}, "failed": {"barrier for electrons": "an error in a change of 1.63 eV, against a bar of 0.50 and 1.60 for predicting no change"}}, "known_limit": "Against 12 measured cases on GaN and SiC, ten of this method's conduction edges were within about 0.8 eV, as often high as low. MgO's was about 3 eV too low, and that of an oxide of Al and Ti 1.5 eV too high. So a change in the barrier for electrons between insulators was no better than predicting none.", "caveats": ["By our own rule, a cell is partly crystallised if its cations' strongest Bragg peak is over half a perfect crystal's. Glassy ones have 0.15 to 0.4 of it, and some lie between.", "The hybrid's gaps of these glasses can miss those of real films by about 2 eV either way. Silica's is 9.9 eV against a measured 8.9 (Afanas'ev and Stesmans, 2000), and MgO's barriers on GaN are 2.3 eV for holes and 0.1 for electrons, against a measured 1.2 and 2.8 (Supardan and colleagues, 2019)."], "quench_ps": 15.0, "partly_crystallised": false, "density_g_cm3": 3.761, "optical_permittivity_zz": 2.955, "gap_ev": {"r2scan": 2.817, "hse06": 4.058, "dielectric_dependent_pbe0": 5.683, "dielectric_dependent_pbe0_with_vibrations": 5.47}, "cations": {"Al": {"anions_around": 4.133, "median_bond_angstrom": 1.765}, "Zn": {"anions_around": 3.867, "median_bond_angstrom": 1.98}}, "largest_force_left_ev_angstrom": 0.031, "structure_from_learned_potential": {"lattice_angstrom": [[12.103, 0.0, 0.0], [0.0, 12.103, 0.0], [0.0, 0.0, 12.103]], "sites_fractional": [["Al", 0.5804, 0.814, 0.1925], ["O", 0.6898, 0.523, 0.0788], ["O", 0.2831, 0.7586, 0.0251], ["Al", 0.7399, 0.7523, 0.3311], ["O", 0.5346, 0.1236, 0.3934], ["O", 0.5236, 0.9417, 0.2383], ["O", 0.2468, 0.4305, 0.2985], ["O", 0.3841, 0.942, 0.4235], ["Al", 0.9382, 0.6002, 0.3552], ["Al", 0.7576, 0.9597, 0.5001], ["O", 0.4697, 0.7377, 0.4726], ["O", 0.9371, 0.8583, 0.21], ["O", 0.4376, 0.6213, 0.7575], ["O", 0.0086, 0.709, 0.4186], ["Al", 0.992, 0.9295, 0.9399], ["O", 0.937, 0.8531, 0.8287], ["O", 0.6609, 0.2235, 0.6789], ["Al", 0.1135, 0.976, 0.521], ["Zn", 0.5448, 0.1954, 0.5481], ["O", 0.1892, 0.8503, 0.4998], ["O", 0.9602, 0.4235, 0.0539], ["O", 0.9233, 0.3109, 0.5845], ["Al", 0.053, 0.3166, 0.0165], ["Al", 0.435, 0.6513, 0.3536], ["Zn", 0.2915, 0.4416, 0.4519], ["Al", 0.4313, 0.7632, 0.7259], ["Al", 0.2742, 0.4334, 0.0194], ["Al", 0.0777, 0.5881, 0.7507], ["O", 0.0739, 0.0365, 0.8853], ["Zn", 0.5559, 0.8353, 0.9542], ["Al", 0.3372, 0.8124, 0.4774], ["O", 0.1868, 0.9204, 0.2634], ["Al", 0.1862, 0.8119, 0.6586], ["O", 0.8796, 0.5388, 0.4777], ["Zn", 0.8156, 0.7657, 0.8657], ["O", 0.3803, 0.5147, 0.959], ["Zn", 0.7476, 0.0191, 0.9506], ["O", 0.2072, 0.8252, 0.8072], ["O", 0.575, 0.7742, 0.6713], ["Al", 0.0307, 0.1542, 0.8109], ["Zn", 0.4468, 0.2381, 0.0209], ["O", 0.7126, 0.5267, 0.6384], ["Zn", 0.6827, 0.4902, 0.9272], ["Al", 0.4478, 0.9971, 0.8576], ["Zn", 0.6605, 0.9117, 0.7344], ["Zn", 0.8232, 0.5862, 0.1272], ["Zn", 0.156, 0.552, 0.2379], ["O", 0.3895, 0.1812, 0.593], ["O", 0.1153, 0.7086, 0.2063], ["O", 0.8808, 0.9629, 0.0238], ["O", 0.3028, 0.7176, 0.3628], ["Zn", 0.5849, 0.5897, 0.1676], ["Al", 0.5931, 0.7797, 0.5263], ["O", 0.3301, 0.07, 0.819], ["O", 0.7965, 0.4185, 0.8316], ["O", 0.5635, 0.0347, 0.7732], ["O", 0.7726, 0.1038, 0.4884], ["Zn", 0.2008, 0.9869, 0.802], ["O", 0.9222, 0.1115, 0.7255], ["O", 0.7845, 0.9185, 0.6359], ["O", 0.1748, 0.3584, 0.9397], ["Al", 0.6144, 0.1672, 0.8069], ["Zn", 0.3764, 0.2107, 0.75], ["O", 0.4299, 0.5854, 0.208], ["O", 0.1374, 0.2307, 0.7432], ["O", 0.1165, 0.4525, 0.7226], ["O", 0.9321, 0.6674, 0.0539], ["Zn", 0.3859, 0.6472, 0.0586], ["O", 0.6133, 0.9183, 0.4771], ["Zn", 0.9688, 0.3657, 0.2124], ["Al", 0.8113, 0.9488, 0.1547], ["Zn", 0.8333, 0.2773, 0.8826], ["O", 0.8576, 0.0379, 0.2625], ["Zn", 0.8907, 0.3782, 0.4496], ["Zn", 0.0458, 0.5552, 0.0164], ["O", 0.8703, 0.3036, 0.3178], ["O", 0.8218, 0.6422, 0.2805], ["Al", 0.424, 0.4894, 0.8222], ["O", 0.9808, 0.2405, 0.9171], ["O", 0.2127, 0.3263, 0.5205], ["O", 0.1219, 0.6822, 0.6495], ["O", 0.7273, 0.165, 0.8955], ["O", 0.0998, 0.9427, 0.6629], ["O", 0.5396, 0.3553, 0.5473], ["O", 0.1903, 0.5259, 0.086], ["O", 0.6637, 0.4868, 0.401], ["Zn", 0.9845, 0.6656, 0.5656], ["O", 0.5293, 0.7433, 0.0768], ["Al", 0.55, 0.0353, 0.1218], ["Al", 0.7356, 0.5612, 0.4956], ["Al", 0.4634, 0.2056, 0.2966], ["Zn", 0.6039, 0.6191, 0.738], ["O", 0.8091, 0.8673, 0.3984], ["Al", 0.5395, 0.4251, 0.4238], ["O", 0.1123, 0.6287, 0.8853], ["O", 0.1934, 0.088, 0.4842], ["O", 0.5823, 0.7078, 0.2933], ["Al", 0.008, 0.767, 0.1275], ["Zn", 0.2643, 0.0232, 0.3471], ["O", 0.3374, 0.3771, 0.7792], ["Al", 0.8144, 0.5347, 0.7482], ["O", 0.6904, 0.0236, 0.1039], ["O", 0.7234, 0.8303, 0.1989], ["O", 0.4892, 0.9921, 0.9984], ["Al", 0.194, 0.356, 0.7948], ["O", 0.3337, 0.8036, 0.6294], ["O", 0.7049, 0.702, 0.4767], ["O", 0.4953, 0.2227, 0.8738], ["Al", 0.9265, 0.9301, 0.3357], ["Zn", 0.3926, 0.4326, 0.2268], ["O", 0.9361, 0.5969, 0.7093], ["O", 0.4449, 0.8517, 0.8374], ["Al", 0.2822, 0.1992, 0.498], ["O", 0.4989, 0.3432, 0.3089], ["O", 0.7385, 0.6318, 0.8337], ["Zn", 0.9307, 0.9513, 0.7007], ["O", 0.3454, 0.334, 0.1006], ["O", 0.9927, 0.9762, 0.4504], ["Zn", 0.1435, 0.7782, 0.3547], ["Zn", 0.8265, 0.1609, 0.3494], ["Zn", 0.2328, 0.8305, 0.1513], ["Al", 0.1745, 0.7552, 0.9274], ["Zn", 0.6239, 0.3831, 0.6785], ["O", 0.4265, 0.5205, 0.4255], ["Zn", 0.2181, 0.2831, 0.2361], ["O", 0.0915, 0.2704, 0.1487], ["Al", 0.5157, 0.9798, 0.3854], ["O", 0.0131, 0.4991, 0.2901], ["O", 0.696, 0.8736, 0.8888], ["O", 0.5678, 0.4588, 0.8133], ["O", 0.4882, 0.1607, 0.1595], ["O", 0.3196, 0.1926, 0.3407], ["Zn", 0.0764, 0.325, 0.6107], ["O", 0.0784, 0.8344, 0.0129], ["Zn", 0.8268, 0.1843, 0.6189]]}, "structure_after_r2scan": {"lattice_angstrom": [[12.231, -0.177, 0.018], [-0.177, 12.169, -0.307], [0.018, -0.307, 11.788]], "sites_fractional": [["Al", 0.596, 0.8081, 0.1807], ["O", 0.6944, 0.514, 0.09], ["O", 0.2847, 0.7527, 0.0267], ["Al", 0.7603, 0.7622, 0.3126], ["O", 0.5257, 0.1135, 0.39], ["O", 0.5311, 0.9339, 0.2271], ["O", 0.2589, 0.4197, 0.3106], ["O", 0.3795, 0.9229, 0.4073], ["Al", 0.9393, 0.6023, 0.3524], ["Al", 0.7449, 0.9643, 0.4964], ["O", 0.4605, 0.7303, 0.4483], ["O", 0.9435, 0.8752, 0.2107], ["O", 0.4357, 0.6143, 0.749], ["O", 0.9948, 0.7166, 0.4286], ["Al", 0.9944, 0.9352, 0.9344], ["O", 0.9334, 0.8539, 0.8236], ["O", 0.6635, 0.2157, 0.68], ["Al", 0.1163, 0.9718, 0.5263], ["Zn", 0.558, 0.1925, 0.5432], ["O", 0.1846, 0.8442, 0.4962], ["O", 0.9716, 0.4591, 0.0705], ["O", 0.9191, 0.3058, 0.591], ["Al", 0.0463, 0.3416, 0.0207], ["Al", 0.4079, 0.6191, 0.3639], ["Zn", 0.2886, 0.4258, 0.4709], ["Al", 0.4299, 0.7513, 0.7103], ["Al", 0.2825, 0.4357, 0.0252], ["Al", 0.0748, 0.5854, 0.7578], ["O", 0.0731, 0.0483, 0.8893], ["Zn", 0.551, 0.8319, 0.9451], ["Al", 0.3255, 0.7993, 0.4657], ["O", 0.1789, 0.9087, 0.2684], ["Al", 0.1838, 0.8075, 0.658], ["O", 0.8701, 0.5406, 0.4699], ["Zn", 0.8194, 0.7645, 0.8989], ["O", 0.3854, 0.5151, 0.9615], ["Zn", 0.7484, 0.0183, 0.944], ["O", 0.2102, 0.8327, 0.8079], ["O", 0.5689, 0.7638, 0.6505], ["Al", 0.0254, 0.1618, 0.8192], ["Zn", 0.4476, 0.2285, 0.0197], ["O", 0.7119, 0.5345, 0.6324], ["Zn", 0.667, 0.4993, 0.9346], ["Al", 0.4464, 0.99, 0.8468], ["Zn", 0.6572, 0.8983, 0.7298], ["Zn", 0.8419, 0.5718, 0.0996], ["Zn", 0.1797, 0.5568, 0.2734], ["O", 0.4, 0.1968, 0.5876], ["O", 0.0858, 0.6997, 0.1824], ["O", 0.8837, 0.9724, 0.0188], ["O", 0.276, 0.6789, 0.3645], ["Zn", 0.6223, 0.5659, 0.2265], ["Al", 0.5904, 0.7703, 0.4988], ["O", 0.3342, 0.0678, 0.8126], ["O", 0.7802, 0.4154, 0.819], ["O", 0.5628, 0.0266, 0.7642], ["O", 0.7592, 0.1076, 0.484], ["Zn", 0.197, 0.9952, 0.8016], ["O", 0.9204, 0.1132, 0.7288], ["O", 0.778, 0.9306, 0.6325], ["O", 0.1698, 0.3783, 0.9457], ["Al", 0.6146, 0.1586, 0.8057], ["Zn", 0.3816, 0.2113, 0.7508], ["O", 0.4505, 0.5732, 0.2248], ["O", 0.133, 0.2328, 0.7498], ["O", 0.1181, 0.4525, 0.7231], ["O", 0.9005, 0.6981, 0.0258], ["Zn", 0.3953, 0.6474, 0.0684], ["O", 0.6061, 0.9132, 0.4684], ["Zn", 0.9782, 0.3736, 0.2338], ["Al", 0.8127, 0.9643, 0.1495], ["Zn", 0.8251, 0.2813, 0.8738], ["O", 0.8629, 0.0565, 0.2608], ["Zn", 0.8886, 0.3839, 0.466], ["Zn", 0.0853, 0.5788, 0.052], ["O", 0.8602, 0.3184, 0.3214], ["O", 0.8364, 0.6445, 0.2638], ["Al", 0.4243, 0.4886, 0.8196], ["O", 0.9721, 0.2599, 0.9204], ["O", 0.2055, 0.3117, 0.5271], ["O", 0.1168, 0.6782, 0.6547], ["O", 0.7271, 0.1624, 0.8951], ["O", 0.0985, 0.9368, 0.667], ["O", 0.5814, 0.3506, 0.5396], ["O", 0.2247, 0.5336, 0.1159], ["O", 0.6435, 0.5088, 0.3847], ["Zn", 0.977, 0.6634, 0.5753], ["O", 0.529, 0.7407, 0.0671], ["Al", 0.5531, 0.0323, 0.1173], ["Al", 0.7311, 0.5707, 0.4889], ["Al", 0.4569, 0.1965, 0.2978], ["Zn", 0.6028, 0.621, 0.7333], ["O", 0.8103, 0.8833, 0.3907], ["Al", 0.5383, 0.4217, 0.4293], ["O", 0.1163, 0.6313, 0.8961], ["O", 0.209, 0.0749, 0.4977], ["O", 0.6171, 0.7213, 0.2906], ["Al", 0.99, 0.7793, 0.1128], ["Zn", 0.2654, 0.0151, 0.349], ["O", 0.3351, 0.3737, 0.7805], ["Al", 0.8066, 0.539, 0.7512], ["O", 0.6932, 0.0355, 0.1032], ["O", 0.7373, 0.8391, 0.1781], ["O", 0.4921, 0.9899, 0.9891], ["Al", 0.1928, 0.3606, 0.797], ["O", 0.3273, 0.7861, 0.6184], ["O", 0.7178, 0.7107, 0.4742], ["O", 0.5003, 0.2228, 0.8709], ["Al", 0.9264, 0.954, 0.3353], ["Zn", 0.399, 0.422, 0.2246], ["O", 0.9347, 0.5889, 0.7163], ["O", 0.4436, 0.8452, 0.8244], ["Al", 0.285, 0.1949, 0.501], ["O", 0.4943, 0.3345, 0.3143], ["O", 0.7305, 0.632, 0.8406], ["Zn", 0.9222, 0.9513, 0.7014], ["O", 0.3431, 0.3265, 0.0953], ["O", 0.0011, 0.9892, 0.4519], ["Zn", 0.1131, 0.7842, 0.3491], ["Zn", 0.8152, 0.1758, 0.3506], ["Zn", 0.2232, 0.8221, 0.15], ["Al", 0.1786, 0.7626, 0.9267], ["Zn", 0.6413, 0.3776, 0.6899], ["O", 0.4221, 0.5067, 0.4547], ["Zn", 0.2171, 0.2815, 0.2324], ["O", 0.0857, 0.2859, 0.1492], ["Al", 0.5108, 0.9692, 0.3757], ["O", 0.0343, 0.5045, 0.3154], ["O", 0.6956, 0.8694, 0.8863], ["O", 0.5645, 0.4608, 0.812], ["O", 0.4831, 0.153, 0.1565], ["O", 0.3133, 0.1828, 0.3378], ["Zn", 0.0703, 0.3163, 0.6158], ["O", 0.0799, 0.8447, 0.0092], ["Zn", 0.8221, 0.1781, 0.6243]]}, "run_times": ["r²SCAN and HSE06 on the channel's crystal in our DFT code (8 atoms): 8 s on 16 vCPUs (Intel Xeon).", "melt, quench and vibrations of the glass with PET-MAD, 6 runs (135 atoms): 1,698 to 4,208 s each on 4 vCPUs (AMD EPYC, Intel Xeon).", "r²SCAN relaxation of the glass in our DFT code, 6 runs (135 atoms): 118 to 865 s each on 16 vCPUs (AMD EPYC, Intel Xeon).", "levels of the glass in our DFT code, once with HSE06 and twice with dielectric-dependent PBE0, 6 runs (135 atoms): 339 to 530 s each on 16 vCPUs (AMD EPYC).", "melt and quench of the insulator on the channel with PET-MAD, 10 runs (306 atoms): 753 to 2,577 s each on 16 vCPUs (AMD EPYC, Intel Xeon).", "r²SCAN relaxation of the stack in our DFT code, 10 runs (402 atoms): 156 to 491 s each on 16 vCPUs (AMD EPYC, Intel Xeon)."]}